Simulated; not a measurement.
{"formula": "Co24Pt5", "space_group": "I-43m", "property": "relaxed structure and formation energy", "method": {"name": "r²SCAN", "program": "dft", "known_error": "On magnetic metals in our tests, it missed measured formation enthalpies by 0.08 eV per atom and volumes by 2% on average. Its competing phases and elements may have used any of our builds. Put on one zero, their energies agreed within 0.13 meV per atom in nine of ten, but about one magnetic run in fifty ended in another state."}, "notes": ["A learned potential took the relaxation's first steps, and DFT finished it. No distortion of lower symmetry was looked for, except any that an order of spins or orbitals brings, so the crystal may be unstable against one.", "The values with spin–orbit coupling rest on a further run, with no atom moved and the spins started along c. All the others leave it out.", "The hull is built from a list of measured and predicted phases of these elements, in the same method. Most of those were relaxed by a learned potential and then loosely by DFT, which in a few left the potential's cell as it was.", "In our tests the cohesive energies of 22 transition metals missed by 0.4 eV per atom on average, and a compound carries its elements' errors in proportion.", "The states at the Fermi level are averaged over about 0.1 eV.", "A label such as Co1 counts that element's sites, in the structure's order.", "The formation energy is relative to ferromagnetic fcc Co (lower in r²SCAN than its usual form) and fcc Pt.", "Our list of phases has no other structure of this formula, so none was compared.", "r²SCAN puts the magnetic metals Cr, Fe and Co too low in energy beside many of their compounds, so one that has been made can seem unstable, most of all where that element is among its competing phases. In our tests, the formation energies of CoSb, Co₂P, Zr₂Co, HfCo₂, FeGe, FeSi and Cr₃Si lay about 0.1 to 0.2 eV per atom above measured ones, but those of Pt's alloys with Cr or Fe (CrPt₃, FePt, FePt₃ and Fe₃Pt) lay about as far below.", "r²SCAN can give a metal moments that are too large, or that the real one lacks, and can choose the wrong order."], "values": {"formation_energy_eV_per_atom": -0.038, "energy_above_hull_meV_per_atom": 43, "cohesive_energy_eV_per_atom": 4.93, "band_gap_eV": 0.0, "states_at_fermi_level_per_eV_per_atom": 0.87, "unenhanced_sommerfeld_coefficient_mJ_per_K2_per_mol_of_atoms": 2.04, "density_g_per_cm3": 11.76, "volume_Å3_per_atom": 11.63, "magnetic_order": "ferromagnetic", "kind_of_order_is_decided_in_this_method": true, "net_moment_μB_per_formula_unit": 46.71, "formation_energy_with_spin_orbit_eV_per_atom": -0.034, "band_gap_with_spin_orbit_eV": 0.0, "states_at_fermi_level_with_spin_orbit_per_eV_per_atom": 0.87, "dimensions_of_bonding": 3, "is_polar": false, "nearest_neighbours_Å": {"Co–Co": 2.26, "Co–Pt": 2.56}, "neighbours": {"Co1": "8 Co at 2.26 to 2.67 Å and 4 Pt (2 at 2.70, 1 at 2.72 and 1 at 2.78 Å) [distorted icosahedron]", "Co2": "11 Co at 2.26 to 2.67 Å and 2 Pt at 2.56 and 2.85 Å", "Pt1": "12 Co at 2.72 Å and 4 Pt at 2.82 Å", "Pt2": "15 Co at 2.56 to 2.85 Å and 1 Pt at 2.82 Å"}, "lowest_mixture_of_other_formulas": [{"formula": "Co3Pt", "space_group": "P6_3/mmc", "share_of_atoms": 0.69, "formation_energy_eV_per_atom": -0.117, "structure_is_from": "the Materials Project"}, {"formula": "Co", "share_of_atoms": 0.31}], "energy_above_that_mixture_meV_per_atom": 43}, "structure": {"cell": {"a": 8.771}, "sites": [["Co", "24g", 0.0913, 0.0913, 0.2823], ["Co", "24g", 0.1422, 0.1422, 0.5293], ["Pt", "2a", 0, 0, 0], ["Pt", "8c", 0.3143, 0.3143, 0.3143]], "relaxed_in": "r²SCAN", "before_relaxation": {"source": "a calculated one from the Alexandria database", "space_group": "I-43m", "cell": {"a": 8.823}, "sites": [["Co", "24g", 0.0914, 0.0914, 0.2838], ["Co", "24g", 0.142, 0.142, 0.5327], ["Pt", "2a", 0, 0, 0], ["Pt", "8c", 0.3156, 0.3156, 0.3156]]}}, "run_times": {"relaxation_and_ground_state": ["The learned potential PET-OMat, first guess at the structure, which DFT may not use (29 atoms): 12 s on 4 vCPUs (AMD EPYC).", "r²SCAN single point, 13 runs: from 38 s (29 atoms, 5×5×5 k-mesh, spin-polarised, light settings) to 5.7 min (29 atoms, 7×7×7 k-mesh, spin-polarised) on 4 vCPUs, summing to 32 min.", "r²SCAN single point, 2 runs (spin-polarised): 89 s (58 atoms, 128 k-points) and 10 min (29 atoms, 5×5×5 k-mesh, light settings) on 16 vCPUs.", "r²SCAN relaxation, 3 runs (29 atoms, 5×5×5 k-mesh, spin-polarised): from 2.9 min (5 steps) to 8.0 min (9 steps) on 4 vCPUs, summing to 16 min.", "r²SCAN relaxation, 2 runs (spin-polarised): 6 s (58 atoms, 54 k-points, 6 steps) and 11 s (29 atoms, 256 k-points, 9 steps) on one H100 GPU.", "r²SCAN single point (29 atoms, 5×5×5 k-mesh, spin-polarised, light settings): 4.9 min on 4 vCPUs (Intel Xeon Platinum 8488C).", "r²SCAN single point with band energies (29 atoms, 7×7×7 k-mesh, bands at 47 k-points, spin-polarised): 4.4 min on 4 vCPUs (Intel Xeon 6975P-C).", "r²SCAN single point with density of states (29 atoms, 4×4×4 k-mesh, 8×8×8 k-mesh for the density of states, spin-polarised): 42 s on 16 vCPUs (AMD EPYC).", "r²SCAN+SOC single point with density of states (29 atoms, 4×4×4 k-mesh, 8×8×8 k-mesh for the density of states): 67 s on one H100 GPU.", "Together these used 7.1 vCPU-hours and 85 s of an H100."]}}